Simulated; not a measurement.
{"formula": "BaAu2BiP", "space_group": "P2_1/m", "property": "relaxed structure and formation energy", "method": {"name": "r²SCAN+rVV10", "program": "dft"}, "notes": ["The values with spin–orbit coupling rest on a further run, with no atom moved. All the others leave it out.", "The hull is built from a list of measured and predicted phases of these elements, in the same method. Most of those were relaxed by a learned potential and then loosely by DFT, which in a few left the potential's cell as it was.", "In our tests the cohesive energies of 22 transition metals missed by 0.4 eV per atom on average, and a compound carries its elements' errors in proportion.", "Without spin–orbit coupling, which lowers free atoms of Tl, Pb, Bi and Po, the cohesive energy is too high.", "The states at the Fermi level are averaged over about 0.1 eV.", "A label such as Au1 counts that element's sites, in the structure's order.", "The formation energy is relative to bcc Ba, fcc Au, rhombohedral Bi and black P (measured enthalpies usually start from red P or else from white P, which lies higher).", "Our list of phases has no other structure of this formula, so none was compared."], "caution": "Some of these results are doubtful; see the notes after them.", "structure": {"cell": {"a": 5.384, "b": 4.32, "c": 11.142, "beta": 92.5}, "sites": [["Ba", "2e", 0.1456, 0.25, 0.2828], ["Au", "2e", 0.4155, 0.25, 0.8195], ["Au", "2e", 0.6413, 0.25, 0.4577], ["Bi", "2e", 0.7663, 0.25, 1.0121], ["P", "2e", 0.24, 0.25, 0.6195]], "relaxed_in": "r²SCAN+rVV10", "before_relaxation": {"source": "a calculated one from the Open Quantum Materials Database", "space_group": "P2_1/m", "cell": {"a": 4.863, "b": 4.678, "c": 11.34, "beta": 90.3}, "sites": [["Ba", "2e", 0.2397, 0.25, 0.2809], ["Au", "2e", 0.2591, 0.25, 0.8253], ["Au", "2e", 0.7185, 0.25, 0.4915], ["Bi", "2e", 0.7515, 0.25, 0.9996], ["P", "2e", 0.213, 0.25, 0.6118]]}}, "values": {"formation_energy_eV_per_atom": -0.601, "energy_above_hull_meV_per_atom": 25, "cohesive_energy_eV_per_atom": 3.79, "band_gap_eV": 0.0, "states_at_fermi_level_per_eV_per_atom": 0.18, "unenhanced_sommerfeld_coefficient_mJ_per_K2_per_mol_of_atoms": 0.41, "density_g_per_cm3": 9.89, "volume_Å3_per_atom": 25.89, "magnetic_order": "none", "formation_energy_with_spin_orbit_eV_per_atom": -0.594, "band_gap_with_spin_orbit_eV": 0.0, "states_at_fermi_level_with_spin_orbit_per_eV_per_atom": 0.21, "dimensions_of_bonding": 3, "is_polar": false, "nearest_neighbours_Å": {"Au–P": 2.38, "Au–Bi": 2.8, "Ba–P": 3.22}, "neighbours": {"Ba": "3 P (2 at 3.22 and 1 at 3.76 Å), 8 Au at 3.23 to 3.85 Å and 3 Bi (1 at 3.57 and 2 at 3.98 Å) [2 more P at 4.06 Å]", "Au1": "1 P at 2.38 Å and 3 Bi (1 at 2.80 and 2 at 3.05 Å) [AuPBi₃, with angles of 76, 90, 117 and 161°]", "Au2": "3 P (2 at 2.42 and 1 at 2.87 Å, the nearest two 126° apart) and 2 Au at 2.83 Å [AuP₃, with angles of 116 and 126°]", "Bi": "3 Au (1 at 2.80 and 2 at 3.05 Å), 4 Bi (2 at 3.34 and 2 at 3.59 Å) and 3 Ba (1 at 3.57 and 2 at 3.98 Å) [1 more Ba at 4.60 Å]", "P": "4 Au (1 at 2.38, 2 at 2.42 and 1 at 2.87 Å) and 3 Ba (2 at 3.22 and 1 at 3.76 Å)"}, "lowest_mixture_of_other_formulas": [{"formula": "BaAu2Bi2", "space_group": "P2_1/m", "share_of_atoms": 0.395, "formation_energy_eV_per_atom": -0.57, "structure_is_by_analogy": true}, {"formula": "BaAuP", "space_group": "P6_3/mmc", "share_of_atoms": 0.348, "formation_energy_eV_per_atom": -1.039, "structure_is_from": "the Materials Project"}, {"formula": "Au2BiP2", "space_group": "Cmcm", "share_of_atoms": 0.21, "formation_energy_eV_per_atom": -0.123, "structure_is_by_analogy": true}, {"formula": "Ba2Au17", "space_group": "R-3m", "share_of_atoms": 0.047, "formation_energy_eV_per_atom": -0.297, "structure_is_from": "Alexandria"}], "energy_above_that_mixture_meV_per_atom": 25}, "notes_on_the_results": {"notes": ["DFT reaches this structure both by itself and after a learned potential has taken the relaxation's first steps. No distortion of lower symmetry was looked for, except any that an order of spins or orbitals brings, so the crystal may be unstable against one.", "The crystal's relaxation moved far from the starting structure.", "Through its 3 P, Ba shares edges with 2 Ba and 1 Au, and corners with 2 Ba (Ba–P–Ba 84°) and 10 Au. Through its 1 P, Au1 shares corners with 3 Ba and 3 Au (Au–P–Au 103 to 108°). Through its 3 P, Au2 shares edges with 1 Ba and 2 Au, and corners with 7 Ba and 5 Au (Au–P–Au 103 to 126°). That count leaves out Bi.", "No lower state came from starting with parallel spins.", "Its electrons could fill whole bands, but these overlap the next by at least 1.77 eV."], "on_the_method": {"known_error": "On compounds with a large volume per atom in our tests, it missed measured formation enthalpies by 0.06 eV per atom and volumes by 1.7% on average. Its competing phases and elements may have used any of our builds. Put on one zero, their energies agreed within 0.13 meV per atom in nine of ten, but about one magnetic run in fifty ended in another state."}}, "run_times": {"relaxation_and_ground_state": ["The learned potential PET-MAD, first guess at the structure, which DFT may not use (10 atoms): 12 s on 4 vCPUs (AMD EPYC).", "r²SCAN+rVV10 single point, 3 runs (10 atoms): from 12 s (120 k-points, light settings) to 16 s (40 k-points, spin-polarised) on 4 vCPUs (AMD EPYC), summing to 41 s.", "r²SCAN+rVV10 single point, 3 runs (10 atoms): from 8 s (120 k-points, spin-polarised, light settings) to 15 s (336 k-points) on 16 vCPUs (AMD EPYC), summing to 31 s.", "r²SCAN+rVV10 relaxation, 3 runs (10 atoms): from 4 s (60 k-points, 2 steps) to 25 s (144 k-points, 10 steps) on 16 vCPUs (AMD EPYC), summing to 48 s.", "r²SCAN+rVV10 single point with band energies (10 atoms, 180 k-points, bands at 255 k-points): 14 s on 16 vCPUs (AMD EPYC).", "r²SCAN+rVV10 single point with density of states (10 atoms, 80 k-points, 640-point k-mesh for the density of states): 17 s on 16 vCPUs (AMD EPYC).", "r²SCAN+rVV10+SOC single point with density of states (10 atoms, 80 k-points, 640-point k-mesh for the density of states): 48 s on 16 vCPUs (AMD EPYC).", "Together these used 46 vCPU-minutes."]}}